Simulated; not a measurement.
{"formula": "Pd9Ge2Bi", "space_group": "P4/mmm", "property": "relaxed structure and formation energy", "method": {"name": "r²SCAN", "program": "dft", "known_error": "On alloys and other crystals with few anions or none in our tests, it missed measured formation enthalpies by 0.05 eV per atom and volumes by 1.5% on average. Its competing phases and elements may have used any of our builds. Put on one zero, their energies agreed within 0.13 meV per atom in nine of ten, but about one magnetic run in fifty ended in another state."}, "notes": ["A learned potential took the relaxation's first steps, and DFT finished it. No distortion of lower symmetry was looked for, except any that an order of spins or orbitals brings, so the crystal may be unstable against one.", "The values with spin–orbit coupling rest on a further run, with no atom moved. All the others leave it out. In our tests on four compounds of Pb, formation energies lay 0.12 eV per atom below measured enthalpies on average without the coupling, and 0.03 below with it.", "The hull is built from a list of measured and predicted phases of these elements, in the same method. Most of those were relaxed by a learned potential and then loosely by DFT, which in a few left the potential's cell as it was.", "In our tests the cohesive energies of 22 transition metals missed by 0.4 eV per atom on average, and a compound carries its elements' errors in proportion.", "Without spin–orbit coupling, which lowers free atoms of Tl, Pb, Bi and Po, the cohesive energy is too high.", "The states at the Fermi level are averaged over about 0.1 eV.", "A label such as Pd1 counts that element's sites, in the structure's order.", "The formation energy is relative to fcc Pd (ferromagnetic in r²SCAN, unlike the real metal; the moments lower that metal by about 10 meV per Pd atom), diamond Ge and rhombohedral Bi.", "Our list of phases has no other structure of this formula, so none was compared."], "structure": {"cell": {"a": 3.985, "c": 11.799}, "sites": [["Pd", "1a", 0, 0, 0], ["Pd", "2e", 0, 0.5, 0.5], ["Pd", "2g", 0, 0, 0.3394], ["Pd", "4i", 0, 0.5, 0.181], ["Ge", "2h", 0.5, 0.5, 0.341], ["Bi", "1c", 0.5, 0.5, 0]], "relaxed_in": "r²SCAN", "before_relaxation": {"source": "a calculated one from the Alexandria database", "space_group": "P4/mmm", "cell": {"a": 4.018, "c": 11.916}, "sites": [["Pd", "1a", 0, 0, 0], ["Pd", "2e", 0, 0.5, 0.5], ["Pd", "2g", 0, 0, 0.3395], ["Pd", "4i", 0, 0.5, 0.1809], ["Ge", "2h", 0.5, 0.5, 0.3403], ["Bi", "1c", 0.5, 0.5, 0]]}}, "values": {"formation_energy_eV_per_atom": -0.302, "energy_above_hull_meV_per_atom": 70, "cohesive_energy_eV_per_atom": 4.21, "band_gap_eV": 0.0, "states_at_fermi_level_per_eV_per_atom": 0.25, "unenhanced_sommerfeld_coefficient_mJ_per_K2_per_mol_of_atoms": 0.59, "density_g_per_cm3": 11.63, "volume_Å3_per_atom": 15.61, "magnetic_order": "none", "formation_energy_with_spin_orbit_eV_per_atom": -0.282, "band_gap_with_spin_orbit_eV": 0.0, "states_at_fermi_level_with_spin_orbit_per_eV_per_atom": 0.3, "dimensions_of_bonding": 3, "is_polar": false, "nearest_neighbours_Å": {"Pd–Pd": 2.73, "Pd–Ge": 2.74, "Pd–Bi": 2.82}, "neighbours": {"Pd1": "4 Bi at 2.82 Å and 8 Pd at 2.92 Å [cuboctahedron]", "Pd2": "4 Ge at 2.74 Å and 8 Pd (4 at 2.75 and 4 at 2.82 Å) [cuboctahedron]", "Pd3": "8 Pd (4 at 2.73 and 4 at 2.75 Å) and 4 Ge at 2.82 Å [cuboctahedron]", "Pd4": "8 Pd (2 at 2.73, 4 at 2.82 and 2 at 2.92 Å), 2 Ge at 2.74 Å and 2 Bi at 2.92 Å [cuboctahedron]", "Ge": "12 Pd (8 at 2.74 and 4 at 2.82 Å) [cuboctahedron]", "Bi": "12 Pd (4 at 2.82 and 8 at 2.92 Å) [cuboctahedron]"}, "shortest_distances_of_other_pairs_Å": {"Ge–Ge": 3.75, "Bi–Bi": 3.99}, "lowest_mixture_of_other_formulas": [{"formula": "Pd3Ge", "space_group": "Pnma", "share_of_atoms": 0.667, "formation_energy_eV_per_atom": -0.439, "structure_is_by_analogy": true}, {"formula": "Pd3Bi", "space_group": "Pmma", "share_of_atoms": 0.333, "formation_energy_eV_per_atom": -0.239, "structure_is_from": "the Materials Project"}], "energy_above_that_mixture_meV_per_atom": 70}, "notes_on_the_results": {"notes": ["No lower state came from starting with parallel spins."]}, "run_times": {"relaxation_and_ground_state": ["The learned potential PET-MAD, first guess at the structure, which DFT may not use (12 atoms): 13 s on 4 vCPUs (AMD EPYC).", "r²SCAN single point, 5 runs (12 atoms): from 14 s (243 k-points, light settings) to 33 s (243 k-points, spin-polarised, light settings) on 4 vCPUs (Intel Xeon), summing to 2.0 min.", "r²SCAN relaxation (12 atoms, 196 k-points, 5 steps): 13 s on 16 vCPUs (Intel Xeon).", "r²SCAN single point with band energies (12 atoms, 256 k-points, bands at 126 k-points): 16 s on 16 vCPUs (Intel Xeon).", "r²SCAN single point with density of states (12 atoms, 150 k-points, 1,200-point k-mesh for the density of states): 8 s on 16 vCPUs (AMD EPYC).", "r²SCAN+SOC single point with density of states (12 atoms, 150 k-points, 1,200-point k-mesh for the density of states): 26 s on 16 vCPUs (AMD EPYC).", "Together these used 26 vCPU-minutes."]}}